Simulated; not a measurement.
{"formula": "Rh4Pt3Zn", "space_group": "C2/m", "property": "relaxed structure and formation energy", "method": {"name": "r²SCAN", "program": "dft", "known_error": "On alloys and other crystals with few anions or none in our tests, it missed measured formation enthalpies by 0.05 eV per atom and volumes by 1.5% on average. Its competing phases and elements may have used any of our builds. Put on one zero, their energies agreed within 0.13 meV per atom in nine of ten, but about one magnetic run in fifty ended in another state."}, "notes": ["A learned potential took the relaxation's first steps, and DFT finished it. No distortion of lower symmetry was looked for, except any that an order of spins or orbitals brings, so the crystal may be unstable against one.", "The values with spin–orbit coupling rest on a further run, with no atom moved. All the others leave it out.", "The hull is built from a list of measured and predicted phases of these elements, in the same method. Most of those were relaxed by a learned potential and then loosely by DFT, which in a few left the potential's cell as it was.", "In our tests the cohesive energies of 22 transition metals missed by 0.4 eV per atom on average, and a compound carries its elements' errors in proportion.", "The states at the Fermi level are averaged over about 0.1 eV.", "A label such as Rh1 counts that element's sites, in the structure's order.", "The formation energy is relative to fcc Rh, fcc Pt and hcp Zn.", "Our list of phases has no other structure of this formula, so none was compared."], "values": {"formation_energy_eV_per_atom": -0.125, "energy_above_hull_meV_per_atom": 59, "cohesive_energy_eV_per_atom": 5.16, "band_gap_eV": 0.0, "states_at_fermi_level_per_eV_per_atom": 1.28, "unenhanced_sommerfeld_coefficient_mJ_per_K2_per_mol_of_atoms": 3.01, "density_g_per_cm3": 15.46, "volume_Å3_per_atom": 14.26, "magnetic_order": "none", "formation_energy_with_spin_orbit_eV_per_atom": -0.131, "band_gap_with_spin_orbit_eV": 0.0, "states_at_fermi_level_with_spin_orbit_per_eV_per_atom": 1.19, "dimensions_of_bonding": 3, "is_polar": false, "nearest_neighbours_Å": {"Rh–Pt": 2.68, "Rh–Zn": 2.69}, "neighbours": {"Rh1": "5 Pt (1 at 2.68, 1 at 2.70 and 3 at 2.72 Å), 3 Zn (1 at 2.70 and 2 at 2.73 Å) and 4 Rh (2 at 2.70 and 2 at 2.73 Å) [cuboctahedron]", "Rh2": "1 Zn at 2.69 Å, 7 Pt at 2.71 to 2.77 Å and 4 Rh (2 at 2.73 and 2 at 2.77 Å) [cuboctahedron]", "Pt1": "8 Rh (2 at 2.72 and 6 at 2.73 Å) and 4 Pt at 2.76 Å [cuboctahedron]", "Pt2": "8 Rh at 2.68 to 2.77 Å, 2 Zn at 2.70 Å and 2 Pt at 2.76 Å [cuboctahedron]", "Zn": "8 Rh (2 at 2.69, 2 at 2.70 and 4 at 2.73 Å) and 4 Pt at 2.70 Å [cuboctahedron]"}, "shortest_distances_of_other_pairs_Å": {"Zn–Zn": 3.87}, "lowest_mixture_of_other_formulas": [{"formula": "Rh5Pt", "space_group": "Cmmm", "share_of_atoms": 0.5, "formation_energy_eV_per_atom": -0.017, "structure_is_from": "Alexandria"}, {"formula": "RhPt2Zn", "space_group": "Cmmm", "share_of_atoms": 0.333, "formation_energy_eV_per_atom": -0.345, "structure_is_from": "Alexandria"}, {"formula": "Pt3Zn", "space_group": "Pm-3m", "share_of_atoms": 0.167, "formation_energy_eV_per_atom": -0.364, "structure_is_from": "the Materials Project"}], "energy_above_that_mixture_meV_per_atom": 59}, "structure": {"cell": {"a": 8.581, "b": 3.865, "c": 7.711, "beta": 116.85}, "sites": [["Rh", "4i", 0.249, 0, 0.3772], ["Rh", "4i", 0.2484, 0, 0.8709], ["Pt", "2a", 0, 0, 0], ["Pt", "4i", 0.499, 0, 0.2555], ["Zn", "2c", 0, 0, 0.5]], "relaxed_in": "r²SCAN", "before_relaxation": {"source": "a calculated one from the Alexandria database", "space_group": "C2/m", "cell": {"a": 8.663, "b": 3.905, "c": 7.788, "beta": 116.89}, "sites": [["Rh", "4i", 0.2484, 0, 0.3766], ["Rh", "4i", 0.2491, 0, 0.8717], ["Pt", "2a", 0, 0, 0], ["Pt", "4i", 0.4993, 0, 0.2553], ["Zn", "2c", 0, 0, 0.5]]}}, "notes_on_the_results": {"notes": ["No lower state came from starting with parallel or opposed spins."]}, "run_times": {"relaxation_and_ground_state": ["The learned potential PET-MAD, first guess at the structure, which DFT may not use (8 atoms): 18 s on 4 vCPUs (AMD EPYC).", "r²SCAN single point, 19 runs (8 atoms): from 10 s (288 k-points, light settings) to 55 s (288 k-points, spin-polarised, light settings) on 4 vCPUs (Intel Xeon), summing to 11 min.", "r²SCAN single point, 3 runs: from 13 s (8 atoms, 810 k-points) to 14 s (16 atoms, 144 k-points, spin-polarised, light settings) on 16 vCPUs (AMD EPYC), summing to 40 s.", "r²SCAN relaxation (8 atoms, 375 k-points, 5 steps): 9 s on 16 vCPUs (AMD EPYC).", "r²SCAN single point with band energies (8 atoms, 400 k-points, bands at 546 k-points): 11 s on 16 vCPUs (AMD EPYC).", "r²SCAN single point with density of states (8 atoms, 192 k-points, 1,536-point k-mesh for the density of states): 8 s on 16 vCPUs (AMD EPYC).", "r²SCAN+SOC single point with density of states (8 atoms, 192 k-points, 1,536-point k-mesh for the density of states): 32 s on 16 vCPUs (AMD EPYC).", "Together these used 72 vCPU-minutes."]}}